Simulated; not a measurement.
{"formula": "ZnCo(HPO3)2·5H2O", "space_group": "P-1", "property": "band gap", "method": {"name": "HSE06, without phonons or spin–orbit coupling", "program": "dft", "known_error": "In our tests on 44 magnetic insulators of 3d metals, HSE06 missed the measured gap, mostly an edge of absorption, by 0.7 eV on average, and was usually too wide."}, "notes": ["The least direct gap is taken within one spin.", "Excitations within a partly filled d shell can absorb light far below this gap.", "Coordinates of k are in the reciprocal axes of the conventional cell.", "The remaining notes are on the crystal's structure and ground state.", "r²SCAN+U can choose the wrong magnetic order, or give one to a crystal that really has none."], "caution": "The crystal's structure or ground state is in some doubt; see the notes after the results.", "values": {"band_gap_eV": 5.05, "gap_type": "indirect, but nearly direct", "valence_top_at": "zone-boundary point k = (0.5, 0, 0)", "conduction_bottom_at": "Γ", "least_direct_gap_eV": 5.06, "least_direct_gap_at": "zone-boundary point k = (0.5, 0, 0.5)", "sizes_of_the_largest_moments_within_atomic_spheres_μB": {"Co": 2.63}}, "structure": {"cell": {"a": 7.488, "b": 7.602, "c": 9.411, "alpha": 88.89, "beta": 89.16, "gamma": 88.07}, "sites": [["Zn", "2i", -0.0014, 0.5022, 0.75], ["Co", "1a", 0, 0, 0], ["Co", "1h", 0.5, 0.5, 0.5], ["H", "2i", 0.0524, 0.8869, 0.2702], ["H", "2i", 0.0486, 0.0928, 0.2575], ["H", "2i", 0.2082, 0.1104, 0.4881], ["H", "2i", 0.2389, 0.2364, 0.9298], ["H", "2i", 0.2519, 0.7411, 0.594], ["H", "2i", 0.3402, 0.0613, 0.8864], ["H", "2i", 0.3675, 0.0163, 0.2105], ["H", "2i", 0.3928, 0.5885, 0.2449], ["H", "2i", 0.3993, 0.6782, 0.9722], ["H", "2i", 0.3982, 0.4153, 0.7637], ["H", "2i", 0.4323, 0.8269, 0.6358], ["H", "2i", 0.483, 0.8789, 0.2913], ["P", "2i", 0.1218, 0.2774, 0.4909], ["P", "2i", 0.2268, 0.6115, 0.9851], ["O", "2i", 0.0131, 0.7207, 0.633], ["O", "2i", 0.0295, 0.2875, 0.6368], ["O", "2i", 0.0955, 0.9859, 0.2115], ["O", "2i", 0.0873, 0.7534, 0.9536], ["O", "2i", 0.2159, 0.4682, 0.8711], ["O", "2i", 0.2176, 0.5332, 0.1364], ["O", "2i", 0.2529, 0.1114, 0.954], ["O", "2i", 0.2523, 0.4206, 0.4624], ["O", "2i", 0.3798, 0.7425, 0.573], ["O", "2i", 0.4869, -0.0032, 0.2485], ["O", "2i", 0.4995, 0.6243, 0.2955]], "relaxed_in": "r²SCAN+U (U = 2.3 eV on Co)", "starting_structure": "a calculated one from the Materials Project"}, "ground_state": {"method": "r²SCAN+U", "program": "dft", "energy_above_hull_meV_per_atom": 12, "band_gap_eV": 3.95, "magnetic_order": "ferromagnetic", "kind_of_order_is_decided_in_this_method": false}, "notes_on_the_results": {"notes": ["Both edges belong to the minority spin.", "The remaining notes are on the crystal's structure and ground state.", "The lowest calculated mixture of competing phases rests on the fitted energy of Co, with which that metal's compounds are usually off by 0.1 eV for each of its atoms, and seldom by over 0.3. Alloys and other metal-rich compounds of Co are left out in r²SCAN+U, and one of them might lower the mixture.", "The magnetic order is undecided, since the lowest states are too close to rank with confidence. The spins lie 7.0 Å or more apart and hardly couple, so they would be paramagnetic at all but the lowest temperatures."]}, "run_times": {"this_property": ["HSE06 single point with band energies (54 atoms, 12 k-points, bands at 7 k-points, spin-polarised): 3.2 min on 16 vCPUs (AMD EPYC)."]}}